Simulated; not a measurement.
{"formula": "Mg3WO6", "space_group": "R-3", "property": "dielectric response", "method": {"name": "r²SCAN perturbation theory, at 0 K", "program": "dft", "known_error": "In our tests against measurements, in r²SCAN, electronic permittivities under 5, in transition metals' compounds, were typically 10% off (4 crystals), and static ones under 20 were 4% off (85, mostly measured at room temperature)."}, "notes": ["The indices and the reflectance, at normal incidence, hold well below the gap and above the vibrations, and the polarisability is by Clausius and Mossotti's relation. A single permittivity is a mean over directions, and the single index and the reflectance follow from the mean electronic permittivity. The principal indices are listed lowest first, and the birefringence is their spread.", "Tensors have x along a and y in the plane of a and b, and a Born tensor is that of the atom at its site's listed position, with a row for each direction of the field. An element's sites are numbered in the structure's order.", "The listed frequencies are harmonic, at Γ and transverse, with each degenerate set given once. Stability away from Γ wasn't calculated.", "The values leave out spin–orbit coupling.", "The remaining notes are on the crystal's structure and ground state.", "In a wide-gap oxide of Ti, V, Nb, Ta, Mo or W, the gap in r²SCAN is typically 0 to 15% below the measured edge of absorption, by our tests.", "With spin–orbit coupling a gap in r²SCAN is usually too narrow, so it needn't be nearer the real one than the gap without."], "values": {"static_permittivity": 19.7, "electronic_permittivity": 3.81, "ionic_permittivity": 15.9, "refractive_index": 1.95, "principal_refractive_indices": [1.932, 1.963, 1.963], "birefringence": 0.031, "reflectance_below_the_gap": 0.104, "electronic_polarisability_Å3_per_formula_unit": 12.6, "static_permittivity_tensor": [[22.1, 0, 0], [0, 22.1, 0], [0, 0, 14.8]], "electronic_permittivity_tensor": [[3.85, 0, 0], [0, 3.85, 0], [0, 0, 3.73]], "born_charges_e": [{"site": "Mg", "mean": 2.23, "tensor": [[1.98, -0.11, -0.08], [-0.04, 2.56, -0.18], [-0.43, 0.2, 2.15]]}, {"site": "W1", "mean": 6.99, "tensor": [[6.78, -0.07, 0], [0.07, 6.78, 0], [0, 0, 7.4]]}, {"site": "W2", "mean": 6.96, "tensor": [[7.4, 0.07, 0], [-0.07, 7.4, 0], [0, 0, 6.08]]}, {"site": "O1", "mean": -2.27, "tensor": [[-1.87, 0.58, -0.64], [0.54, -2.74, 1.1], [-0.34, 0.91, -2.2]]}, {"site": "O2", "mean": -2.29, "tensor": [[-1.68, 0.55, -0.41], [0.51, -2.98, 0.85], [-0.29, 0.96, -2.19]]}], "infrared_active_frequencies_cm-1": [100, 113, 176, 208, 225, 233, 262, 274, 277, 323, 337, 358, 379, 397, 451, 497, 573, 614, 655, 670], "permittivity_that_each_adds": [1.71, 0.13, 0.94, 1.64, 6.25, 0.02, 0.01, 0.1, 0.57, 0.1, 0.29, 1.14, 0.04, 1.26, 0.14, 0.02, 0.3, 0.91, 0.01, 0.26], "other_optical_frequencies_cm-1": [201, 241, 256, 273, 276, 279, 323, 350, 371, 372, 460, 468, 477, 507, 687, 741, 853, 860], "highest_polar_longitudinal_frequency_cm-1": 818}, "structure": {"cell": {"a": 8.619, "c": 10.155}, "sites": [["Mg", "18f", 0.0423, 0.2698, 0.2075], ["W", "3a", 0, 0, 0], ["W", "3b", 0, 0, 0.5], ["O", "18f", 0.0211, 0.1862, 0.8859], ["O", "18f", 0.0248, 0.1979, 0.3974]], "relaxed_in": "r²SCAN", "starting_structure": "a calculated one from the Alexandria database"}, "ground_state": {"method": "r²SCAN", "program": "dft", "energy_above_hull_meV_per_atom": 33, "magnetic_order": "none"}, "notes_on_the_results": {"notes": ["Of the 15.9 that the ions add to the mean permittivity, 6.25 comes from the vibration at 225 cm⁻¹ (kinetic energy 53% O, 33% Mg and 15% W), 1.71 from that at 100 cm⁻¹ (70% W, 16% Mg and 13% O) and 1.64 from that at 208 cm⁻¹ (68% O, 19% Mg and 13% W). The polar vibrations' mean frequency, weighted by what each adds and taken over inverse squares, is 197 cm⁻¹.", "The lowest optical vibration's kinetic energy is 70% W, 16% Mg and 13% O, and the highest one's 99% O.", "The structure's symmetry forbids piezoelectricity."]}, "run_times": {"this_property": ["r²SCAN DFPT Γ-point phonons, permittivity and Born charges with their ground state (20 atoms, 54 k-points, further k-points of its own for the field's response): 34 s on 16 vCPUs (AMD EPYC)."]}}